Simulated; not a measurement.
{"formula": "InV2O5", "space_group": "Cmcm", "property": "lattice thermal conductivity", "of": {"temperature_K": 300}, "method": {"name": "harmonic phonons by finite displacements in r²SCAN+U", "program": "Our DFT code for the forces and phonopy 4.13 for the interpolation, with our own scripts for the force constants and sums", "known_error": "In our tests of r²SCAN, 11 of 136 crystals with a measured structure had an imaginary mode, and in 7 crystals whose lowest mode was at 20i to 73i cm⁻¹, VASP's lay within 9 cm⁻¹ of it."}, "notes": ["The electrons are smeared by 0.15 eV, which weakens any anomaly that comes from the Fermi surface.", "r²SCAN can invent an imaginary mode in a magnetic metal: in our test it gave a stable ferromagnet (hcp Co) a large one, in two programs.", "The k-points can move a metal's low modes far: in our tests a denser mesh raised one by half in one metal, and made a large imaginary one real in another.", "The spectrum is that of this magnetic state, and weak moments that the real metal lacks could hide an instability.", "Wavevectors q are in the reciprocal axes of the conventional cell.", "The remaining notes are on the crystal's structure and ground state.", "r²SCAN+U can choose the wrong magnetic order, or give one to a crystal that really has none.", "A U can give moments to a compound with one d electron that really has none, as it does the metal SrVO₃, and VO₂, whose ions really pair."], "caution": "Some of these results are doubtful; see the notes after them.", "structure": {"cell": {"a": 3.654, "b": 10.014, "c": 10.604}, "sites": [["In", "4c", 0, 0.1879, 0.25], ["V", "8f", 0, 0.132, 0.5573], ["O", "4c", 0, 0.7869, 0.25], ["O", "8f", 0, 0.0456, 0.1071], ["O", "8f", 0, 0.3161, 0.0589]], "relaxed_in": "r²SCAN+U (U = 1 eV on V)", "starting_structure": "a calculated one from the Alexandria database"}, "values": {"conductivity_W_per_m_K": null}, "ground_state": {"method": "r²SCAN+U", "program": "our DFT code", "energy_above_hull_meV_per_atom": 50, "magnetic_order": "ferromagnetic", "kind_of_order_is_decided_in_this_method": false}, "notes_on_the_results": {"notes": ["No conductivity was calculated, since the Boltzmann equation needs every phonon to be real.", "The imaginary modes weren't calculated again with more k-points, although too few can make one where the bands are steep.", "There are imaginary modes at 2 of the 6 wavevectors that were calculated. The lowest calculated mode is 910i cm⁻¹ at q = (1/2, 1/2, 0). It has 98% of its kinetic energy on O. O moves furthest. So the crystal, as calculated, would distort at 0 K.", "With a Hubbard U, so large an imaginary mode probably means that the electrons' calculated state is itself unstable, or nearly so, to an order of charges or orbitals that its cell or symmetry leaves out. It then doesn't show that the real crystal distorts. So none of its frequencies counts as a value.", "The remaining notes are on the crystal's structure and ground state.", "The magnetic order is undecided, since the lowest states are too close to rank with confidence.", "The crystal comes out as a metal with its U, which suits insulators: a U favours moments, and an order of charges or orbitals that would open a gap can be missed."]}, "run_times": {"this_property": ["Our DFT code, r²SCAN+U single point, 66 runs (spin-polarised): from 22 s (16 atoms, 192 k-points) to 2.6 min (32 atoms, 96 k-points) on 16 vCPUs (AMD EPYC), summing to 96 min.", "phonopy, phonon spectrum and thermal properties from given force constants (16 atoms): 2 s on 4 vCPUs (Intel Xeon).", "phonopy, phonon density of states from given force constants (16 atoms): 2 s on 4 vCPUs (Intel Xeon).", "Together these used 26 vCPU-hours."]}}